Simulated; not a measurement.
{"formula": "CaAs2O6", "space_group": "P-31m", "property": "point defect", "of": {"defect": "Er on Ca's site"}, "method": {"name": "r²SCAN supercell at one k-point, searched from several starting structures in PBEsol, corrected for its size, and set against HSE06's band edges, with the 4f electrons of Er held in the core, as many as Er³⁺ has", "program": "VASP 6.6.1, with our DFT code for the band edges and the permittivity, and pydefect 0.10.1 for the correction", "known_error": "This sort of defect wasn't checked systematically, but donors' levels deeper than 0.1 eV were 0.4 eV from measured ones on average, and anion vacancies' 0.6 eV; any level at which the 4f shell of Er gains or loses an electron is missing, and so is any charge that needs one; formation energies were 0.5 eV off for Schottky and Frenkel pairs, nearly all in halides, and a like calculation of neutral oxygen vacancies was 0.8 eV off."}, "notes": ["Charges from +1 to −1 were calculated, in a supercell of 72 atoms whose images lie 9.7 Å apart. There, at one mean-value k-point, away from Γ, VASP relaxed nine defect structures with PBEsol, and then, with r²SCAN, the best at each charge that the defect held. A relaxation stops, often at its first step in the second functional, once it is predicted to gain under 4 meV more in the first or 8 meV in the second, and that gain is counted. One that runs out of steps may have up to 50 meV left. The size correction (after Kumagai and Oba) uses a static permittivity of 7.0 to 11.1 by axis.", "The remaining notes are on the crystal's structure and ground state.", "The gap in r²SCAN is typically 20 to 30% too narrow, by our tests."], "caution": "Some of these results are doubtful; see the notes after them.", "values": {"host_band_gap_eV": 5.71, "stable_charges": null, "transition_levels": [{"charges": "+1/0", "above_valence_band_eV": null, "below_conduction_band_eV": null}, {"charges": "0/-1", "above_valence_band_eV": null, "below_conduction_band_eV": null}], "formation_energy_with_fermi_level_at_valence_band_top_eV": {"+1": -2.78, "0": null, "-1": 7.55}, "formation_energy_with_fermi_level_in_mid_gap_eV": 0.08, "growth_for_these_energies": {"favours_the_defect": "most", "chemical_potentials_from_elements_at_0_K_eV": {"Er": -10.01, "Ca": -7.78}, "in_equilibrium_with": ["solid AsO₂ from the Materials Project", "solid ErAsO₄ from the Materials Project"]}, "unpaired_electrons_outside_4f_shells": {"+1": 0, "0": 1, "-1": 0}}, "structure": {"cell": {"a": 4.841, "c": 5.098}, "sites": [["Ca", "1a", 0, 0, 0], ["As", "2d", "1/3", "2/3", 0.5], ["O", "6k", 0.3769, 0, 0.2981]], "relaxed_in": "r²SCAN", "starting_structure": "a calculated one from the Materials Project"}, "ground_state": {"method": "r²SCAN", "program": "our DFT code", "energy_above_hull_meV_per_atom": 0, "magnetic_order": "none"}, "notes_on_the_results": {"notes": ["Aligned by the mean electrostatic potential, HSE06's valence-band top lies 0.85 eV below r²SCAN's, and its conduction-band bottom 0.41 eV above r²SCAN's, whose gap is 4.45 eV with the supercell's settings. Unless it is said below, a deep level stays put while those edges move, so its depth changes by that edge's shift.", "The charges' crossing (+1/−1) lies 5.16 eV above the valence-band top.", "At a charge of +1, it has 6 O at 2.32 Å, where Ca had 6 O at 2.37 Å. At a charge of −1, it has 6 O at 2.06 to 2.41 Å, where Ca had 6 O at 2.37 Å. At a charge of 0 the defect has the localised electron. 31% of its orbital is on one As, with 60% in all on six O nearby. The As's 6 bonds to O, of 1.83 to 1.87 Å, lengthen by between 0.06 and 0.21 Å.", "The following capture's numbers are only for information, and aren't settled, since the energy of one of its two charges isn't. At a charge of 0 the defect can capture a hole from the valence-band top, which frees 4.83 eV. The atoms then move, by 1.7 amu^½ Å in mass-weighted distance, and give 1.58 eV to phonons, so the emission peaks at 3.25 eV. Of that relaxation, 0.32 eV is the correction for the cell's size, mostly for the ions' polarisation beyond it. The motion and its forces are only those within the cell. By the forces that set off that motion, the phonons' mean energy is 70 meV, and so the Huang–Rhys factor is 22. That makes the band 0.78 eV wide at half its height in the cold, and 0.84 eV at 300 K. The two states' parabolas cross 1.7 eV up, which is the classical barrier to capture without light. Any error in HSE06's gap passes into these energies.", "The 4f electrons of Er are held in the core, so any band edge, level or trapping that they would bring is left out. At a charge of −1 the extra electrons spread widely from each of the search's usual starting structures that settled in PBEsol, whose conduction band lies too low. So four distorted starting structures were relaxed again at a k-point where that band lies 0.56 eV higher. The lowest structure that kept those electrons localised was relaxed in r²SCAN at the usual k-point, and kept them there too.", "At a charge of 0 the electron is loosely trapped. In our tests such ones came out up to 1.1 eV deeper than in HSE06, so that charge's energy and levels aren't settled.", "These numbers aren't settled, and are only for information. The charges that came out stable are +1, 0 and −1. With the Fermi level at the valence-band top, the formation energy came out at 2.05 eV at a charge of 0. A localised carrier's energy is from an orbital of the distorted cell without it, and moves with its band edge from r²SCAN to HSE06. Counted from the valence-band top, the runs put the level (+1/0) at 4.83 eV and the level (0/−1) at 5.50 eV.", "O₂ is taken as no richer than at 1000 K and 1 bar, and all else is at 0 K. With the Fermi level less than 2.78 eV above the valence-band top its energy is below zero, so it would form until it had pushed the Fermi level back.", "Only the nearest neighbours are listed, so longer bonds may be left out. HSE06 often makes so wide a gap too narrow, by a few tenths of an eV or, in the widest, by over 2 eV, so levels may lie further from one edge or both than is given, and one just inside the true gap may be missed. The edges' error also passes into the formation energies of charged states, and of those with a shallow or localised carrier."]}, "run_times": {"this_property": ["Our DFT code, r²SCAN single point (9 atoms, 5×5×5 k-mesh): 6 s on 4 vCPUs (AMD EPYC).", "Our DFT code, HSE06 single point with band energies (9 atoms, 4×4×4 k-mesh, bands at 4 k-points): 21 s on 16 vCPUs (AMD EPYC).", "Our DFT code, r²SCAN single point with band energies (9 atoms, 6×6×6 k-mesh, bands at 4 k-points): 7 s on 4 vCPUs (AMD EPYC).", "Our DFT code, r²SCAN DFPT Γ-point phonons, permittivity and Born charges with their ground state (9 atoms, 5×5×5 k-mesh, further k-points of its own for the field's response): 11 s on 16 vCPUs (AMD EPYC).", "pydefect, finite-size charge corrections, 12 runs: 2 to 3 s each on 4 vCPUs, summing to 25 s.", "Its runs, timed or not, include those on the perfect crystal, and any on an element, but not those behind its hull of competing phases."]}}